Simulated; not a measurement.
{"formula": "Sr5Ga2Sn", "space_group": "I4/mcm", "property": "Mössbauer parameters", "of": {"nucleus": "119Sn"}, "method": {"name": "r²SCAN", "program": "dft", "known_error": "In our tests its isomer shifts missed 27 measured ones by 0.12 mm/s on average, and its splittings were typically a quarter off, and too large for tin(II)."}, "notes": ["The parameters are for atoms at rest. Velocities are for the γ ray of 23.87 keV. The splitting has the sign of eQVzz, for the excited level's tabulated quadrupole moment Q of −132 mb (Stone, IAEA, INDC(NDS)-0833, 2021).", "The hyperfine field rests on the calculated magnetic order, leaves out its orbital and dipolar parts, and isn't given as a value. At Sb in Pd₂MnSb it was 15% too large (Phys. Rev. C 13, OSTI 7362589).", "The isomer shift is against CaSnO₃ or SnO₂, from the density at the nucleus by a straight line that is fitted to the measured shifts of 27 sites. How well it ranks similar crystals hasn't been tested.", "Spin–orbit coupling is left out, which can move the gradients at and beside Sn. In our tests it moved some heavy elements' by next to nothing, and Bi's in Bi₂Se₃ by over half.", "The gradients are those of the magnetic state, whose order, uneven filling of the orbitals or slight distortion can give a site a gradient or an asymmetry that the structure's symmetry forbids."], "caution": "The crystal's structure or ground state is in some doubt; see the notes after the results.", "values": {"sites": {"Sn": {"isomer_shift_mm_per_s": 1.87, "quadrupole_splitting_mm_per_s": -0.03, "Vzz_1e21_V_per_m2": 0.33, "asymmetry": 0, "Vzz_axis": "along c", "contact_hyperfine_field_T": null}}}, "structure": {"cell": {"a": 8.441, "c": 16.102}, "sites": [["Sr", "4c", 0, 0, 0], ["Sr", "16l", 0.1796, 0.6796, 0.1405], ["Ga", "8h", 0.3958, 0.8958, 0], ["Sn", "4a", 0, 0, 0.25]], "relaxed_in": "r²SCAN", "starting_structure": "a calculated one from the Alexandria database"}, "ground_state": {"method": "r²SCAN", "program": "dft", "energy_above_hull_meV_per_atom": 8, "magnetic_order": "ferromagnetic", "kind_of_order_is_decided_in_this_method": false}, "notes_on_the_results": {"notes": ["At Sn the calculation gives a contact hyperfine field of +11.4 T, counted as positive along the crystal's net spin moment.", "By Löwdin's projections, Sn's valence shell holds 1.35 s and 3.36 p electrons, of which the p orbital along the axis of Vzz holds 1.11 electrons, and the two across it 1.12 each on average. These counts move charge from anions to cations, so they compare only between sites with like neighbours, and to about 0.03 electron. In our tests an imbalance of under 0.2 electron followed the gradient poorly. In a few test crystals an s electron was worth about +3.6 mm/s of shift, and a p electron −0.4.", "The remaining notes are on the crystal's structure and ground state.", "The magnetic order is undecided, since the lowest states are too close to rank with confidence. DFT often gives a metal weak moments that the real one lacks, so this one's may not be real."]}, "run_times": {"this_property": ["r²SCAN single point with electric field gradients, 2 runs (16 atoms, spin-polarised): 55 s (147 k-points) and 2.4 min (392 k-points) on 16 vCPUs (Intel Xeon).", "r²SCAN single point (16 atoms, 147 k-points, spin-polarised): 75 s on 16 vCPUs (Intel Xeon).", "Together these used 73 vCPU-minutes."]}}